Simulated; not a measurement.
{"formula": "CsCu2H3", "space_group": "Cmcm", "property": "effective masses", "method": {"name": "r²SCAN without spin–orbit coupling or phonons, as the bare bands' conductivity masses, averaged over each edge's carriers at 300 K", "program": "The DFT code and BoltzTraP2 26.3.1", "known_error": "In our tests against HSE06 with spin–orbit coupling, r²SCAN's mean masses were 8% off for the electrons of 12 semiconductors and 13% off for the holes of nine, which were mostly too light."}, "notes": ["A carrier's mass is the harmonic mean over directions.", "The distance to the next band is the least at one k-point, among the states within 0.1 eV of the edge.", "Spin–orbit coupling splits a degenerate valence top, and can make the holes' density-of-states mass lighter.", "Coordinates of k are in the reciprocal axes of the conventional cell.", "The remaining notes are on the crystal's structure and ground state.", "The gap in r²SCAN is typically 20 to 30% too narrow, by our tests."], "caution": "Some of these results are doubtful; see the notes after them.", "structure": {"cell": {"a": 8.172, "b": 10.812, "c": 4.704}, "sites": [["Cs", "4c", 0, 0.1861, 0.25], ["Cu", "8e", 0.3496, 0, 0], ["H", "4c", 0, 0.5672, 0.25], ["H", "8g", 0.2434, 0.9255, 0.25]], "relaxed_in": "r²SCAN", "starting_structure": "a calculated one, made by putting other elements into a structure from the Materials Project or the Crystallography Open Database and relaxing it with the learned potential PET-OMat"}, "values": {"electron_mass_mₑ": 0.55, "electron_masses_by_direction_mₑ": {"along c": 0.42, "along a": 0.46, "along b": 1.1}, "electron_density_of_states_mass_mₑ": 1.5, "effective_density_of_conduction_states_at_300_K_per_cm3": 4.7e+19, "conduction_bottom_at": "near k = (0.5, 0.5, 0.25)", "distance_to_the_next_conduction_band_eV": 0.0, "hole_mass_mₑ": 1.0, "hole_masses_by_direction_mₑ": {"along c": 0.4, "along a": 5.4, "along b": 5.8}, "hole_density_of_states_mass_mₑ": 3.2, "effective_density_of_valence_states_at_300_K_per_cm3": 1.4e+20, "valence_top_at": "zone-boundary point k = (0, 1, 0.5)", "distance_to_the_next_valence_band_eV": 0.0}, "ground_state": {"method": "r²SCAN", "program": "dft", "energy_above_hull_meV_per_atom": 33, "magnetic_order": "none"}, "notes_on_the_results": {"notes": ["Two bands meet at the valence top, to within 5 meV.", "HSE06 puts the conduction bottom at zone-boundary point k = (0, 1, 0.5), so the electrons' masses may differ from these."]}, "run_times": {"this_property": ["r²SCAN single point with band energies, 2 runs (12 atoms, 54 k-points): 6 s (bands at 2 k-points) and 13 s (bands at 48 k-points) on 4 vCPUs (Intel Xeon).", "r²SCAN single point with band energies, 5 runs (12 atoms, 54 k-points): from 6 s (bands at 263 k-points) to 24 s (bands at 320 k-points) on 16 vCPUs, summing to 68 s.", "BoltzTraP2, band interpolation and Boltzmann transport (12 atoms, 4 bands, 780 irreducible k-points): 20 s on 4 vCPUs (Intel Xeon).", "Together these used 21 vCPU-minutes."]}}